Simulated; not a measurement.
{"formula": "AgScF5", "space_group": "Immm", "property": "refractive index and optical absorption", "method": {"name": "r²SCAN by independent particles, moved to HSE06's gap, without excitons, local fields, phonons or spin–orbit coupling", "program": "dft", "known_error": "We have no test on magnets, and in our tests on 54 other crystals with direct gaps over 1.2 eV, it missed the refractive index measured below the gap by 3% on average."}, "notes": ["The onsets share the error of HSE06's gap. We have no test on such magnets, and in our tests on 44 magnetic insulators of 3d metals HSE06 missed the measured gap by 0.7 eV on average.", "The remaining notes are on the crystal's structure and ground state.", "r²SCAN can choose the wrong magnetic order, or give one to a crystal that really has none."], "caution": "Some of these results are doubtful; see the notes after them.", "values": {"refractive_index_at_long_wavelengths": 1.6, "electronic_permittivity": 2.57, "refractive_index_at_589_nm": 1.66, "refractive_index_at_589_nm_by_polarisation": {"along a": 1.63, "along b": 1.55, "along c": 1.8}, "birefringence_at_long_wavelengths": 0.176, "birefringence_at_589_nm": 0.243, "abbe_number": 9.7, "onset_of_direct_absorption_at_1_per_μm_eV": 3.02, "onset_above_band_gap_eV": 0.16, "onset_of_direct_absorption_at_10_per_μm_eV": 3.26, "direct_absorption_at_589_nm_per_μm": 0, "efficiency_of_an_ideal_solar_cell_0.5_μm_thick_by_direct_absorption_percent": 3.7}, "structure": {"cell": {"a": 3.98, "b": 6.66, "c": 8.072}, "sites": [["Ag", "2a", 0, 0, 0], ["Sc", "2c", 0.5, 0.5, 0], ["F", "2d", 0.5, 0, 0.5], ["F", "4h", 0, 0.3018, 0.5], ["F", "4i", 0, 0, 0.2506]], "relaxed_in": "r²SCAN", "starting_structure": "a calculated one from the Alexandria database"}, "ground_state": {"method": "r²SCAN", "program": "dft", "energy_above_hull_meV_per_atom": 66, "magnetic_order": "antiferromagnetic"}, "notes_on_the_results": {"notes": ["Every transition is moved up by 1.83 eV, which makes the least direct gap 2.93 eV, as in HSE06. The band gap in HSE06 is 2.87 eV, and without phonons nothing is absorbed between the two.", "The transition across r²SCAN's least direct gap is forbidden or nearly so: its Kane energy 2|p|²/m is under 0.01 eV. No transition at that point up to 3.0 eV higher has a mean Kane energy of 1 eV.", "Some polarisation reaches 1 per μm at 2.96 eV, and each has done so by 3.08 eV. But they don't all reach it at once until 3.24 eV. By axis, it is first reached at 2.96 eV along a, 3.00 eV along b and 3.07 eV along c.", "Up to 10 eV, the mean ε₂, smoothed by 0.1 eV, has 5 peaks, of which the lowest in energy and the most prominent are 3.2 at 3.3 eV, 0.93 at 4.8 eV, 1.0 at 5.7 eV and 2.8 at 6.4 eV.", "Sunlight (AM1.5G) offers 2.6 mA/cm² above the band gap of 2.87 eV, of which a film 500 nm thick on a mirror, with no reflection at its front, absorbs 1.6 by direct transitions. With only the radiative loss of a perfect absorber with that gap, a film's efficiency would be 3.7%. That is as uncertain as the absorption near the edge.", "The shift exceeds the gap that it corrects, so the strength of the absorption near the edge is uncertain. Where that absorption is strong, the index is uncertain too, even at long wavelengths. In a magnet one shift for all transitions is crude, and those within an ion's own shell, which colour many such crystals, are missing.", "The remaining notes are on the crystal's structure and ground state.", "Without a U, the gap in r²SCAN of a compound with moments on an open d shell can be several times too narrow."]}, "run_times": {"this_property": ["HSE06 single point with band energies (14 atoms, 45 k-points, bands at 7 k-points, spin-polarised): 48 s on 16 vCPUs (AMD EPYC).", "r²SCAN single point with independent-particle optics (14 atoms, 180 k-points, 120 bands, k·p interpolation between the k-points, spin-polarised): 59 s on 16 vCPUs (AMD EPYC).", "r²SCAN single point with independent-particle optics (14 atoms, 180 k-points, 1 k-point for the optics, 29 empty bands, spin-polarised): 19 s on 16 vCPUs (AMD EPYC).", "Together these used 34 vCPU-minutes."]}}